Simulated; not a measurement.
{"formula": "SrBi2PuO8", "space_group": "Cmmm", "property": "relaxed structure and formation energy", "method": {"name": "r²SCAN", "program": "dft", "known_error": "On compounds of Pa to Cm in our tests, with or without rVV10, it missed over 50 measured formation enthalpies by 0.07 to 0.08 eV per atom and 147 volumes by 2.2% on average."}, "notes": ["A learned potential took the relaxation's first steps, and DFT finished it. No distortion of lower symmetry was looked for, except any that an order of spins or orbitals brings, so the crystal may be unstable against one.", "The values with spin–orbit coupling rest on a further run, with no atom moved and the spins started along c. All the others leave it out. With Pa to Cm we haven't tested the coupling's effect on the formation energy against measurement, and it can differ much between functionals and between programs.", "The hull is built from a list of measured and predicted phases of these elements, in the same method. Most of those were relaxed by a learned potential and then loosely by DFT, which in a few left the potential's cell as it was.", "In our tests the cohesive energies of Th to Cm missed by up to 1 eV per atom.", "Without spin–orbit coupling, which lowers free atoms of Tl, Pb, Bi and Po, the cohesive energy is too high.", "The density takes Pu's mass number as 244.", "The states at the Fermi level are averaged over about 0.1 eV.", "A label such as O1 counts that element's sites, in the structure's order.", "Our list of phases has no other structure of this formula, so none was compared.", "A partly filled 5f shell has several states in r²SCAN, and a calculation can end in one that is up to 0.1 eV per atom above the lowest, with another gap and another ranking of the magnetic orders.", "The moments on plutonium are the spins alone, without the orbital moment, which opposes the spin and is usually as large or larger. The real moments on plutonium, and their order, may be quite different, or they may vanish.", "Plutonium has no stable isotope, so this crystal is radioactive.", "r²SCAN can give a metal moments that are too large, or that the real one lacks, and can choose the wrong order."], "structure": {"cell": {"a": 7.236, "b": 7.433, "c": 7.124}, "sites": [["Sr", "2a", 0, 0, 0], ["Bi", "4l", 0, 0.5, 0.2435], ["Pu", "2d", 0, 0, 0.5], ["O", "4i", 0, 0.3247, 0], ["O", "4j", 0, 0.2702, 0.5], ["O", "8o", 0.1884, 0, 0.2925]], "relaxed_in": "r²SCAN", "before_relaxation": {"source": "a calculated one from the Alexandria database", "space_group": "Cmmm", "cell": {"a": 7.335, "b": 7.511, "c": 7.166}, "sites": [["Sr", "2a", 0, 0, 0], ["Bi", "4l", 0, 0.5, 0.2454], ["Pu", "2d", 0, 0, 0.5], ["O", "4i", 0, 0.3231, 0], ["O", "4j", 0, 0.2741, 0.5], ["O", "8o", 0.1868, 0, 0.2935]]}}, "values": {"formation_energy_eV_per_atom": -1.936, "energy_above_hull_meV_per_atom": 123, "cohesive_energy_eV_per_atom": 4.63, "band_gap_eV": 0.0, "states_at_fermi_level_per_eV_per_atom": 0.17, "unenhanced_sommerfeld_coefficient_mJ_per_K2_per_mol_of_atoms": 0.39, "density_g_per_cm3": 7.61, "volume_Å3_per_atom": 15.97, "magnetic_order": "antiferromagnetic", "kind_of_order_is_decided_in_this_method": true, "net_moment_μB_per_formula_unit": 0.0, "formation_energy_with_spin_orbit_eV_per_atom": -1.908, "band_gap_with_spin_orbit_eV": 0.0, "states_at_fermi_level_with_spin_orbit_per_eV_per_atom": 0.16, "dimensions_of_bonding": 3, "is_polar": false, "nearest_neighbours_Å": {"Pu–O": 2.01, "Bi–O": 2.17, "Sr–O": 2.41}, "neighbours": {"Sr": "6 O (2 at 2.41 and 4 at 2.49 Å) [SrO₆ octahedron, angles 66 to 114°]", "Bi": "6 O (2 at 2.17, 2 at 2.28 and 2 at 2.50 Å) [BiO₆ octahedron, uneven bonds, angles 74 to 100°]", "Pu": "6 O at 2.01 Å [PuO₆ octahedron, angles 85 to 95°]", "O1": "2 Bi at 2.17 Å (106° apart) and 1 Sr at 2.41 Å", "O2": "1 Pu at 2.01 Å and 2 Bi at 2.50 Å", "O3": "1 Pu at 2.01 Å, 1 Bi at 2.28 Å and 1 Sr at 2.49 Å"}, "shortest_distances_of_other_pairs_Å": {"Bi–Bi": 3.47, "Sr–Pu": 3.56}, "lowest_mixture_of_other_formulas": [{"formula": "BiO2", "space_group": "C2/c", "share_of_atoms": 0.5, "formation_energy_eV_per_atom": -1.1, "structure_is_from": "the Materials Project"}, {"formula": "SrPuO4", "space_group": "Pbcm", "share_of_atoms": 0.5, "formation_energy_eV_per_atom": -3.02, "structure_is_by_analogy": true}], "energy_above_that_mixture_meV_per_atom": 123}, "notes_on_the_results": {"notes": ["Through its 6 O, Sr shares edges with 2 Pu, and corners with 8 Bi. Through its 6 O, Bi shares edges with 2 Bi, and corners with 4 Sr and 4 Pu. Through its 6 O, Pu shares edges with 2 Sr, and corners with 8 Bi.", "The formation energy is relative to fcc Sr (ferromagnetic in r²SCAN, unlike the real metal; the moments lower that metal by about 8 meV per Sr atom), rhombohedral Bi, distorted δ-Pu (not its usual form, antiferromagnetic in r²SCAN, unlike the real metal) and O₂ molecules.", "It has no gap, as the valence and conduction bands overlap, by at least 0.34 eV. r²SCAN puts the filled 5f levels of plutonium too high and the empty ones too low, which can close a gap. Such salts are usually insulators, so the real crystal may well have a gap.", "With spin–orbit coupling it has no gap, as the valence and conduction bands overlap by at least 0.28 eV. Without it there is none, as they overlap by at least 0.34 eV. The two overlaps come from different k-points, so a change in them needn't all be the coupling's."]}, "run_times": {"relaxation_and_ground_state": ["The learned potential PET-OMat, first guess at the structure, which DFT may not use (12 atoms): 13 s on 4 vCPUs (AMD EPYC).", "r²SCAN single point, 6 runs (12 atoms): from 7 s (96 k-points, light settings) to 16 s (96 k-points, spin-polarised, light settings) on 4 vCPUs (AMD EPYC), summing to 81 s.", "r²SCAN single point, 14 runs (spin-polarised): from 9 s (24 atoms, 50 k-points, light settings) to 40 s (24 atoms, 54 k-points, light settings) on 16 vCPUs, summing to 5.0 min.", "r²SCAN relaxation (12 atoms, 192 k-points, spin-polarised, 5 steps): 63 s on 16 vCPUs (Intel Xeon).", "r²SCAN single point with band energies, 3 runs (24 atoms, 245 k-points, spin-polarised): from 32 s (bands at 27 k-points) to 64 s (bands at 115 k-points) on 16 vCPUs, summing to 2.5 min.", "r²SCAN single point with density of states (24 atoms, 48 k-points, 384-point k-mesh for the density of states, spin-polarised): 22 s on 16 vCPUs (AMD EPYC).", "r²SCAN+SOC single point with density of states (24 atoms, 48 k-points, 384-point k-mesh for the density of states): 11 min on 16 vCPUs (Intel Xeon).", "r²SCAN+SOC single point with band energies (24 atoms, 48 k-points, bands at 11 k-points): 4.0 min on 16 vCPUs (Intel Xeon).", "Together these used 6.5 vCPU-hours."]}}